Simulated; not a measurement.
{"formula": "CuAl5Se8", "space_group": "C2", "property": "electronic permittivity and Born charges", "method": {"name": "HSE06 perturbation theory, with the ions held, on the structure from r²SCAN", "program": "dft", "known_error": "In our tests of HSE06 on 19 crystals without moments, the electronic permittivity was typically 2% from the measured one, and at worst 35% too low."}, "notes": ["The indices and the reflectance, at normal incidence, hold well below the gap and above the vibrations, and the polarisability is by Clausius and Mossotti's relation. A single permittivity is a mean over directions, and the single index and the reflectance follow from the mean electronic permittivity. The principal indices are listed lowest first, and the birefringence is their spread.", "Tensors have x along a and y in the plane of a and b, and a Born tensor is that of the atom at its site's listed position, with a row for each direction of the field. An element's sites are numbered in the structure's order.", "The structure's stability wasn't tested in HSE06.", "The remaining notes are on the crystal's structure and ground state.", "r²SCAN puts Cu's and Ag's filled d levels too high, so such a compound's gap is typically 0.6 to 1.1 eV too narrow, and can close."], "caution": "Some of these results are doubtful; see the notes after them.", "structure": {"cell": {"a": 7.825, "b": 10.919, "c": 7.829, "beta": 90.22}, "sites": [["Cu", "2a", 0, 0, 0], ["Al", "2a", 0, 0.5138, 0], ["Al", "2b", 0, 0.502, 0.5], ["Al", "2b", 0, 0.9884, 0.5], ["Al", "4c", 0.2379, 0.7514, 0.2439], ["Se", "4c", 0.0023, 0.3729, 0.2481], ["Se", "4c", 0.0131, 0.8698, 0.7503], ["Se", "4c", 0.2462, 0.1287, 0.4942], ["Se", "4c", 0.2479, 0.1322, 0.0074]], "relaxed_in": "r²SCAN", "starting_structure": "a guess, made by putting other elements into another crystal's structure, and relaxing or resizing it with learned potentials"}, "values": {"electronic_permittivity": 5.69, "refractive_index": 2.39, "principal_refractive_indices": [2.377, 2.385, 2.393], "birefringence": 0.015, "reflectance_below_the_gap": 0.167, "electronic_polarisability_Å3_per_formula_unit": 48.7, "electronic_permittivity_tensor": [[5.68, 0, 0.01], [0, 5.73, 0], [0.01, 0, 5.66]], "born_charges_e": [{"site": "Cu", "mean": 0.82, "tensor": [[0.87, 0, -0.01], [0, 0.73, 0], [-0.03, 0, 0.87]]}, {"site": "Al1", "mean": 2.52, "tensor": [[2.58, 0, -0.42], [0, 2.33, 0], [0.43, 0, 2.66]]}, {"site": "Al2", "mean": 2.51, "tensor": [[2.68, 0, 0.42], [0, 2.11, 0], [-0.41, 0, 2.73]]}, {"site": "Al3", "mean": 2.52, "tensor": [[2.67, 0, -0.47], [0, 2.33, 0], [0.45, 0, 2.57]]}, {"site": "Al4", "mean": 2.52, "tensor": [[2.25, 0.07, 0.11], [0.01, 3.06, -0.02], [-0.09, 0.11, 2.26]]}, {"site": "Se1", "mean": -1.73, "tensor": [[-1.27, -0.65, -0.02], [-0.58, -1.71, 0.07], [0, 0.05, -2.21]]}, {"site": "Se2", "mean": -1.62, "tensor": [[-1.4, -0.47, 0.28], [-0.5, -1.69, 0.26], [0.13, 0.36, -1.78]]}, {"site": "Se3", "mean": -1.75, "tensor": [[-2.19, -0.01, -0.08], [-0.05, -1.76, -0.6], [-0.03, -0.65, -1.29]]}, {"site": "Se4", "mean": -1.61, "tensor": [[-1.79, 0.41, -0.04], [0.31, -1.64, 0.48], [-0.24, 0.46, -1.4]]}]}, "ground_state": {"method": "r²SCAN", "program": "dft", "energy_above_hull_meV_per_atom": 0, "magnetic_order": "none"}, "notes_on_the_results": {"notes": ["Those differ slightly, which adds to the error of any difference between the runs, and can by itself fail a check.", "The field's k-mesh was a little too coarse. So HSE06's response is corrected by two thirds of the change that r²SCAN shows from that mesh to a converged one, since HSE06's electronic permittivity changed by about that share in our tests. Uncorrected, the mean electronic permittivity is 5.53."]}, "run_times": {"this_property": ["HSE06 single point (14 atoms, 18 k-points): 43 s on 16 vCPUs (Intel Xeon).", "HSE06 DFPT permittivity and Born charges with their ground state (14 atoms, 18 k-points): 11 min on 32 vCPUs (Intel Xeon).", "r²SCAN DFPT permittivity and Born charges with their ground state (14 atoms, 18 k-points): 86 s on 16 vCPUs (Intel Xeon).", "r²SCAN DFPT permittivity and Born charges with their ground state (14 atoms, 48 k-points, further k-points of its own for the field's response): 3.3 min on 16 vCPUs (Intel Xeon).", "Together these used 7.4 vCPU-hours."]}}